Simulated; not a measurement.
{"formula": "ScFeSi", "space_group": "Pnma", "property": "magnetic ground state among collinear orders", "method": {"name": "r²SCAN", "program": "dft", "known_error": "On metals of V to Ni other than oxides and halides in our tests, it told rightly whether a magnet has a net moment or is an antiferromagnet in 82 of 96, made strong magnets' net moments 14% too large on average, and gave moments to 13 of 22 that have no magnetic order."}, "notes": ["The moments are spins alone, and a site's is that within a sphere whose radius is about 0.4 of its atom's shortest bond.", "r²SCAN can give a metal moments that are too large, or that the real one lacks, and can choose the wrong order."], "caution": "Some of these results are doubtful; see the notes after them.", "values": {"magnetic_order": "antiferromagnetic", "kind_of_order_is_decided_in_this_method": true, "net_moment_μB_per_formula_unit": 0.0, "site_moments_μB": {"Sc": [0.15, -0.15, 0.03, -0.03], "Fe": [2.43, -2.43, 2.39, -2.39], "Si": [0.05, -0.05, 0.02, -0.02]}, "list_of_orders": [{"order": "the ground state's order (spins opposed in none of the Fe–Fe pairs at 2.63 Å, half at 4.46 Å and half at 5.87 Å)", "energy_meV_per_magnetic_atom": -21}, {"order": "spins opposed in none of the Fe–Fe pairs at 2.63 Å, all at 4.46 Å and all at 5.87 Å", "energy_meV_per_magnetic_atom": -20}, {"order": "parallel spins", "energy_meV_per_magnetic_atom": 0}, {"order": "spins opposed in half of the Fe–Fe pairs at 2.63 Å, half at 4.46 Å and half at 5.87 Å", "energy_meV_per_magnetic_atom": 51}, {"order": "spins opposed in all of the Fe–Fe pairs at 2.63 Å, all at 4.46 Å and all at 5.87 Å", "energy_meV_per_magnetic_atom": 131}]}, "structure": {"cell": {"a": 6.606, "b": 3.662, "c": 7.627}, "sites": [["Sc", "4c", -0.0316, 0.25, 0.1769], ["Fe", "4c", 0.3676, 0.25, 0.9407], ["Si", "4c", 0.2305, 0.25, 0.6249]], "relaxed_in": "r²SCAN", "starting_structure": "a calculated one from the Materials Project"}, "ground_state": {"method": "r²SCAN", "program": "dft", "energy_above_hull_meV_per_atom": 0}, "notes_on_the_results": {"notes": ["By their coarse meshes of k-points, the list's energies can be several meV off.", "The crystal's relaxation moved far from the starting structure.", "Spins are parallel out to 3.66 Å, and opposed in half of the Fe–Fe pairs at 4.40 Å and in half at 4.51 Å.", "This is the lowest state found from 23 collinear starts. The list's distances and energies, per Fe, are from rougher runs with fewer k-points, on the structure relaxed from parallel spins. With the two compared states relaxed and with the full k-points, this state lies 38 meV per Fe below parallel spins. The list leaves out further states, from +114 up.", "In its magnetic order, a distortion shifts atoms by up to 0.02 Å, which is averaged out in the structure that is given."]}}